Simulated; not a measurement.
{"formula": "CaRu2SiP", "space_group": "I4mm", "property": "plasma frequency and Fermi velocity", "method": {"name": "r²SCAN", "program": "The DFT code and BoltzTraP2 26.3.1", "known_error": "In our tests on 28 metals, its plasma frequencies missed the measured ones by 13% in the median and were mostly too high, most of all in the magnets Fe and FeSn, at 1.7 and 2.6 times the measured."}, "notes": ["BoltzTraP2 interpolated the bands from 264 irreducible k-points. The sums over the Fermi surface are at 300 K, without spin–orbit coupling. The plasma frequency is Drude's, unscreened. All electrons are taken to have one mean free path λ, which isn't calculated. Correlations that make electrons heavier are left out."], "values": {"plasma_frequency_eV": 4.01, "rms_fermi_velocity_1e5_m_per_s": 4.29, "resistivity_times_mean_free_path_1e-16_ohm_m2": 14.3, "lowest_plasma_frequency_eV": 3.9, "highest_plasma_frequency_eV": 4.21, "resistivity_times_mean_free_path_along_best_axis_1e-16_ohm_m2": 12.1, "resistivity_times_mean_free_path_along_worst_axis_1e-16_ohm_m2": 15.8}, "structure": {"cell": {"a": 4.112, "c": 9.658}, "sites": [["Ca", "2a", 0, 0, 0], ["Ru", "4b", 0, 0.5, 0.2466], ["Si", "2a", 0, 0, 0.3674], ["P", "2a", 0, 0, 0.6344]], "relaxed_in": "r²SCAN", "starting_structure": "a calculated one from the Open Quantum Materials Database"}, "ground_state": {"method": "r²SCAN", "program": "dft", "energy_above_hull_meV_per_atom": 0, "magnetic_order": "none"}, "notes_on_the_results": {"notes": ["The plasma frequency is 3.90 eV in the ab plane and 4.21 along c, with a root mean square of 4.01. On their own k-mesh, these sums have 0.55 states per eV and atom at the Fermi level.", "The resistivity times λ is 15.8 × 10⁻¹⁶ Ω m² in the ab plane and 12.1 along c, with a harmonic mean of 14.3."]}, "run_times": {"this_property": ["r²SCAN single point with band energies, 3 runs (5 atoms, 512 k-points): from 12 s (bands at 89 k-points) to 33 s (bands at 264 k-points) on 4 vCPUs (AMD EPYC), summing to 75 s.", "BoltzTraP2, band interpolation and Boltzmann transport, 2 runs (5 atoms, 5 bands): 5 s (89 irreducible k-points) and 6 s (264 irreducible k-points) on 4 vCPUs (Intel Xeon).", "Together these used 5.7 vCPU-minutes."]}}